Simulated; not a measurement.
{"formula": "Sc6SbAs2Te3", "space_group": "C2/m", "property": "Bader charges", "method": {"name": "r²SCAN, with Bader's analysis of the density", "program": "our DFT code", "known_error": "In our tests on over 100 crystals, our DFT code's and VASP's mean charges of an element differed by 0.01 e in the median, and by about 0.3 e at most, in perchlorates, where our DFT code's match a calculation with all the electrons."}, "notes": ["A Bader charge is not an oxidation state: in a salt it's usually smaller, and in an alloy it also counts how the atoms share the space.", "Our own script averages the atoms' charges, and gives any maximum of the density on a bond between two like atoms of a non-metal or metalloid to those atoms.", "Electrons between the atoms, as in an electride, count as an atom's unless the density has a maximum there.", "The values leave out spin–orbit coupling."], "structure": {"cell": {"a": 17.829, "b": 4.036, "c": 8.201, "beta": 104.12}, "sites": [["Sc", "4i", 0.1685, 0, 0.1172], ["Sc", "4i", 0.1766, 0, 0.5661], ["Sc", "4i", 0.487, 0, 0.7483], ["Sb", "2a", 0, 0, 0], ["As", "4i", 0.3319, 0, 0.6623], ["Te", "2c", 0, 0, 0.5], ["Te", "4i", 0.3367, 0, 0.1654]], "relaxed_in": "r²SCAN", "starting_structure": "a calculated one from the Alexandria database"}, "values": {"mean_charges_e": {"Sc": 1.59, "Sb": -1.66, "As": -1.93, "Te": -1.35}, "mean_basin_volumes_Å3": {"Sc": 12.0, "Sb": 36.9, "As": 31.9, "Te": 37.8}}, "ground_state": {"method": "r²SCAN", "program": "our DFT code", "energy_above_hull_meV_per_atom": 41, "magnetic_order": "none"}, "run_times": {"this_property": ["Our DFT code, r²SCAN single point with Bader charges (12 atoms, 288 k-points): 16 s on 16 vCPUs (AMD EPYC)."]}}